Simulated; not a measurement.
{"formula": "ScZrTi2Sb2", "space_group": "I4mm", "property": "orbital make-up of the electronic states", "method": {"name": "r²SCAN, with Löwdin's projections of the states", "program": "our DFT code", "known_error": "In our tests on 61 crystals, our DFT code and VASP agreed within 0.05 eV on a centre and 1 point on a share nine times in ten, but another choice of orbitals often changes a share by 10 to 60% of itself, and typically moves a centre by 0.1 eV, or by 0.3 for an early metal's d and 0.7 for a metal's p."}, "notes": ["Our DFT code projects the states on free atoms' orbitals, made orthogonal by Löwdin's method, and our own script averages over energy, so counts and shares are approximate.", "A shell's centre is the mean energy of the middle 80% of its filled states, over all its element's atoms, and its marks are the means around their 10% and 90% points. Its count includes its share of the bonds, so a formally empty shell has one too.", "Energies are from the Fermi level, and states are counted down to −17 eV. A shell may have gaps between its marks, so its centre is a mean and needn't be a level. Weight in a distant band can pull a mark far out, and the centre too.", "Densities of states are of both spins, and are converged to about 5%, except beside narrow peaks and in dips. Those at the Fermi level are averaged over about 0.1 eV, so beside a steep edge they take in its tail.", "The rest of the states lies in shells that aren't named, such as most elements' outer s, or in no orbital, as between the atoms. Most metals' empty p shells aren't projected on, so their neighbours' counts and shares take in part of that weight.", "The d shell of Sc is wide enough to take in part of the neighbours' states, so its weight in the filled states and at the Fermi level can be too high.", "These states are calculated without spin–orbit coupling, which would split Sb 5p.", "The remaining notes are on the crystal's structure and ground state.", "r²SCAN can give a metal moments that are too large, or that the real one lacks, and can choose the wrong order."], "caution": "The crystal's structure or ground state is in some doubt; see the notes after the results.", "structure": {"cell": {"a": 4.028, "c": 15.435}, "sites": [["Sc", "2a", 0, 0, 0], ["Zr", "2a", 0, 0, 0.351], ["Ti", "4b", 0, 0.5, 0.1767], ["Sb", "2a", 0, 0, 0.543], ["Sb", "2a", 0, 0, 0.8096]], "relaxed_in": "r²SCAN", "starting_structure": "a calculated one from the Open Quantum Materials Database"}, "values": {"filled_shells": {"Sc 3d": {"electrons_per_atom": 2.0, "centre_eV": -1.77, "lower_mark_eV": -5.7, "upper_mark_eV": -0.3}, "Zr 4d": {"electrons_per_atom": 3.3, "centre_eV": -1.94, "lower_mark_eV": -5.7, "upper_mark_eV": -0.4}, "Ti 3d": {"electrons_per_atom": 3.0, "centre_eV": -1.5, "lower_mark_eV": -4.0, "upper_mark_eV": -0.4}, "Sb 5s": {"electrons_per_atom": 1.5, "centre_eV": -10.38, "lower_mark_eV": -11.0, "upper_mark_eV": -8.7}, "Sb 5p": {"electrons_per_atom": 3.8, "centre_eV": -3.71, "lower_mark_eV": -5.2, "upper_mark_eV": -2.3}}, "states_at_the_fermi_level_per_eV_per_atom": 0.45, "mean_states_per_eV_per_atom_in_ranges_from_the_fermi_level": {"−1.5 to 0 eV": 0.8, "−0.3 to 0 eV": 0.58, "0 to 0.3 eV": 0.46, "0 to 1.5 eV": 0.8}, "shares_at_the_fermi_level_percent": {"Ti 3d": 47, "Zr 4d": 29, "Sc 3d": 16, "Sb 5p": 3, "the rest": 5}, "states_at_the_fermi_level_per_eV_per_atom_of_its_element": {"Sc 3d": 0.43, "Zr 4d": 0.78, "Ti 3d": 0.64, "Sb 5s": 0.003, "Sb 5p": 0.044}}, "ground_state": {"method": "r²SCAN", "program": "our DFT code", "energy_above_hull_meV_per_atom": 0, "magnetic_order": "antiferromagnetic"}, "notes_on_the_results": {"notes": ["Within 1.5 eV of the Fermi level the density of states, per eV and atom and averaged over about 0.1 eV, is highest (1.30) at the upper end of that range. Within 1.5 eV of the Fermi level it is lowest (0.44) at +0.05 eV.", "The remaining notes are on the crystal's structure and ground state.", "In its magnetic order, a distortion shifts atoms by up to 0.02 Å, which is averaged out in the structure that is given."]}, "run_times": {"this_property": ["Our DFT code, r²SCAN single point with density of states (24 atoms, 7×7×7 k-mesh, 13×13×13 k-mesh for the density of states, spin-polarised): 23 min on 16 vCPUs (AMD EPYC)."]}}